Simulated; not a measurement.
{"formula": "Ti3VTe8", "space_group": "R-3m", "property": "magnetocrystalline anisotropy and orbital moments", "method": {"name": "r²SCAN with spin–orbit coupling, in the projected form, by second variation, summed by tetrahedra", "program": "dft", "known_error": "On 20 ferromagnetic metals in our tests, given their measured structures and orders, it had the measured easy direction for 16 and the anisotropy constant within a factor of two for 10, but another order can reverse its sign. r²SCAN has no unique form for spins that can tilt. On 60 random magnets with small cells, in the DFT code but with smearing, older PAW data and coarser k-meshes, the spin–orbit part in its multicollinear form, which we trust less, differed from the projected form's by a median of 21%, and had the other sign for 6. In the projected form, second variation came within 10% of self-consistent runs for 56 of the 58 of those that had both."}, "notes": ["The anisotropy is for 0 K, and includes the dipolar energy. We haven't tested the orbital moments against measurements.", "An element's sites are numbered as they come in the structure.", "The remaining notes are on the crystal's structure and ground state.", "r²SCAN+rVV10 can give a metal moments that are too large, or that the real one lacks, and can choose the wrong order."], "caution": "The crystal's structure or ground state is in some doubt; see the notes after the results.", "structure": {"cell": {"a": 7.47, "c": 20.783}, "sites": [["Ti", "9d", 0.5, 0, 0.5], ["V", "3b", 0, 0, 0.5], ["Te", "6c", 0, 0, 0.2499], ["Te", "18h", 0.1658, 0.8342, 0.5824]], "relaxed_in": "r²SCAN+rVV10", "starting_structure": "a calculated one from the Alexandria database"}, "values": {"anisotropy_constant_MJ_per_m3": -0.79, "anisotropy_energy_meV_per_magnetic_atom": -1.7, "easy_plane_at_right_angles_to": "c", "direction_is_clear_of_the_k_point_error": true, "spin_magnetisation_T": 0.06, "orbital_moments_μB": {"spins along c": {"V": -0.043, "Te2": 0.006}, "spins along [110]": {"V": -0.028, "Te2": 0.008}}}, "ground_state": {"method": "r²SCAN+rVV10", "program": "dft", "energy_above_hull_meV_per_atom": 37, "magnetic_order": "ferromagnetic", "kind_of_order_is_decided_in_this_method": false}, "notes_on_the_results": {"notes": ["Spin–orbit coupling is added to the collinear state by second variation. In r²SCAN the spin moments within atomic spheres are Ti 0.07, V 1.70, Te2 −0.05 μB.", "The spins lie in the plane at right angles to c. Along c they cost 1.66 meV per magnetic atom more, so K = −0.79 MJ/m³, to within about 0.23 from the k-points and how they are summed.", "In meV per magnetic atom, the energy along [110] less that along c is made of −0.67 from spin–orbit coupling in second variation with smearing, −0.98 from removing the smearing and +0.00 from the dipolar fields between the atoms (without a sample's shape). Half the change in each element's spin–orbit energy is Ti −0.02, V +0.10, Te −0.80. That splits what two elements cause together equally between them, and would add up to the first part if second order were exact. The shares leave out what removing the smearing adds, so they are at best a rough guide to which element causes the anisotropy.", "Orbital moments are means over a site's atoms, projected on orthogonalised (Löwdin) atomic orbitals, in second variation, and positive where parallel to the atom's spin.", "The anisotropy field 2|K|/M would be 35.2 T, but no field, magnetic hardness or energy product is given as a value where μ₀M is under 0.2 T.", "The dipolar part is summed over the spin density of the run without spin–orbit coupling. It leaves out each atom's field on itself, taking an atom to be all the points that lie nearest to it.", "In its projected form, r²SCAN sees the spin density only along the direction that is being tested, so a tilt of the spins away from that direction has no exchange field.", "The finest k-mesh has 3,375 points. The directions' energies are summed on it by tetrahedra, which have no smearing but converge more slowly with the k-mesh. The density, the spin and orbital moments and the elements' shares have a Gaussian smearing of 0.1 eV. The PAW data and the cutoff, of 429 eV, are the defaults of the DFT code.", "The remaining notes are on the crystal's structure and ground state.", "The crystal's relaxation began in space group C2/m with 12 atoms in the primitive cell, and ended within 0.03 Å of the higher symmetry of space group R-3m.", "The magnetic order is undecided, since the lowest states are too close to rank with confidence."]}, "run_times": {"this_property": ["r²SCAN single point (12 atoms, 5×5×5 k-mesh, spin-polarised): 76 s on 8 vCPUs (Intel Xeon).", "NumPy and SciPy, dipolar sum over the spin density: 11 s on 8 vCPUs (Intel Xeon).", "r²SCAN single point with force-theorem magnetic anisotropy, continued from the converged state, 2 runs (12 atoms, 5×5×5 k-mesh, spin-polarised): 7.0 min (10×10×10 k-mesh for the non-self-consistent bands) and 17 min (15×15×15 k-mesh for the non-self-consistent bands) on 8 vCPUs (Intel Xeon).", "Together these used 3.3 vCPU-hours."]}}